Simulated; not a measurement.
{"formula": "YFe2BC", "space_group": "Cmcm", "property": "relaxed structure and formation energy", "method": {"name": "r²SCAN", "program": "dft", "known_error": "On magnetic metals in our tests, it missed measured formation enthalpies by 0.08 eV per atom and volumes by 2% on average. Its competing phases and elements may have used any of our builds. Put on one zero, their energies agreed within 0.13 meV per atom in nine of ten, but about one magnetic run in fifty ended in another state."}, "notes": ["A learned potential took the relaxation's first steps, and DFT finished it. No distortion of lower symmetry was looked for, except any that an order of spins or orbitals brings, so the crystal may be unstable against one.", "The hull is built from a list of measured and predicted phases of these elements, in the same method. Most of those were relaxed by a learned potential and then loosely by DFT, which in a few left the potential's cell as it was.", "In our tests the cohesive energies of 22 transition metals missed by 0.4 eV per atom on average, and a compound carries its elements' errors in proportion.", "The states at the Fermi level are averaged over about 0.1 eV.", "Our list of phases has no other structure of this formula, so none was compared.", "r²SCAN puts the magnetic metals Cr, Fe and Co too low in energy beside many of their compounds, so one that has been made can seem unstable, most of all where that element is among its competing phases. In our tests, the formation energies of CoSb, Co₂P, Zr₂Co, HfCo₂, FeGe, FeSi and Cr₃Si lay about 0.1 to 0.2 eV per atom above measured ones, but those of Pt's alloys with Cr or Fe (CrPt₃, FePt, FePt₃ and Fe₃Pt) lay about as far below.", "r²SCAN can give a metal moments that are too large, or that the real one lacks, and can choose the wrong order."], "values": {"formation_energy_eV_per_atom": -0.27, "energy_above_hull_meV_per_atom": 101, "cohesive_energy_eV_per_atom": 5.72, "band_gap_eV": 0.0, "states_at_fermi_level_per_eV_per_atom": 0.29, "unenhanced_sommerfeld_coefficient_mJ_per_K2_per_mol_of_atoms": 0.69, "density_g_per_cm3": 6.22, "volume_Å3_per_atom": 11.92, "magnetic_order": "antiferromagnetic", "kind_of_order_is_decided_in_this_method": true, "net_moment_μB_per_formula_unit": 0.0, "dimensions_of_bonding": 3, "is_polar": false, "nearest_neighbours_Å": {"Fe–C": 1.84, "Fe–B": 2.22, "Y–C": 2.46}, "neighbours": {"Y": "4 C at 2.46 Å, 3 B (1 at 2.81 and 2 at 2.87 Å), 10 Fe (4 at 3.04, 4 at 3.10 and 2 at 3.14 Å) and 4 Y (2 at 3.45 and 2 at 3.50 Å)", "Fe": "1 C at 1.84 Å, 3 B (2 at 2.22 and 1 at 2.32 Å), 3 Fe (2 at 2.45 and 1 at 2.53 Å) and 5 Y (2 at 3.04, 2 at 3.10 and 1 at 3.14 Å) [FeCB₃ tetrahedron, uneven bonds, angles 101 to 114°]", "B": "6 Fe (4 at 2.22 and 2 at 2.32 Å) and 3 Y (1 at 2.81 and 2 at 2.87 Å)", "C": "2 Fe at 1.84 Å (180° apart) and 4 Y at 2.46 Å"}, "lowest_mixture_of_other_formulas": [{"formula": "Y4B3C4", "space_group": "P-1", "share_of_atoms": 0.55, "formation_energy_eV_per_atom": -0.607, "structure_is_by_analogy": true}, {"formula": "Fe", "share_of_atoms": 0.3}, {"formula": "Fe2B", "space_group": "I4/mcm", "share_of_atoms": 0.15, "formation_energy_eV_per_atom": -0.243, "structure_is_from": "the Materials Project"}], "energy_above_that_mixture_meV_per_atom": 101}, "structure": {"cell": {"a": 3.454, "b": 10.21, "c": 6.761}, "sites": [["Y", "4c", 0, 0.4565, 0.25], ["Fe", "8f", 0, 0.1754, 0.0627], ["B", "4c", 0, 0.732, 0.25], ["C", "4a", 0, 0, 0]], "relaxed_in": "r²SCAN", "before_relaxation": {"source": "a calculated one from the Alexandria database", "space_group": "Cmcm", "cell": {"a": 3.507, "b": 10.001, "c": 6.645}, "sites": [["Y", "4c", 0, 0.4524, 0.25], ["Fe", "8f", 0, 0.1756, 0.0632], ["B", "4c", 0, 0.731, 0.25], ["C", "4a", 0, 0, 0]]}}, "notes_on_the_results": {"notes": ["Through its 4 C, Y shares edges with 4 Y, and corners with 4 Y (Y–C–Y 180°). That count leaves out Fe and B.", "The formation energy is relative to hcp Y (ferromagnetic in r²SCAN, unlike the real metal; the moments lower that metal by about 40 meV per Y atom), ferromagnetic bcc Fe, α-rhombohedral B and graphite.", "Its electrons could fill whole bands, but these overlap the next by at least 0.70 eV."]}, "run_times": {"relaxation_and_ground_state": ["The learned potential PET-OMat, first guess at the structure, which DFT may not use (10 atoms): 8 s on 4 vCPUs (AMD EPYC).", "r²SCAN single point, 9 runs (10 atoms): from 10 s (300 k-points, light settings) to 22 s (240 k-points, spin-polarised, light settings) on 4 vCPUs (AMD EPYC), summing to 2.6 min.", "r²SCAN single point, 14 runs (spin-polarised): from 8 s (10 atoms, 240 k-points, light settings) to 19 s (20 atoms, 384 k-points) on 16 vCPUs (AMD EPYC), summing to 2.8 min.", "r²SCAN relaxation, 5 runs (spin-polarised): from 16 s (10 atoms, 324 k-points, 8 steps) to 30 s (10 atoms, 384 k-points, 11 steps) on 16 vCPUs (AMD EPYC), summing to 1.9 min.", "r²SCAN single point with band energies, 3 runs (20 atoms, 384 k-points, spin-polarised): from 21 s (bands at 38 k-points) to 30 s (bands at 198 k-points) on 16 vCPUs (AMD EPYC), summing to 75 s.", "Together these used 1.8 vCPU-hours."]}}